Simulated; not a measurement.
{"material": "amorphous Ge₁₆Sb₁₃Se₇₁", "nominal_atomic_percent": {"Ge": 16.0, "Sb": 13.0, "Se": 71.0}, "how_its_cells_were_made": "A learned potential (a NEP) cooled 6 melts of about 100 atoms (starting temperature 1200 K) at 0.7 K/ps, under 0.3 GPa, and another, PET-MAD, annealed them. VASP, in r²SCAN+rVV10 without spin, then relaxed each glass's atoms and volume at 0 K. The melts were cooled under a load, which was chosen to bring six trial glasses near their measured densities. So fast a quench leaves more disorder than a real glass has, and the composition may really crystallise or unmix.", "cell": "Number 4 of 6. One cell's values scatter about the glass's.", "atoms_in_the_cell": {"Ge": 16, "Sb": 14, "Se": 73}, "structure": {"method": "A learned potential's quench, last relaxed in r²SCAN+rVV10 by our DFT code.", "cubic_cell_side_angstrom": 14.7, "positions_angstrom": {"Ge": [[11.32, 2.04, 11.29], [7.63, 1.57, 2.49], [2.97, 4.65, 4.94], [3.41, 1.26, 5.78], [2.07, 4.22, 12.3], [10.93, 1.35, 0.3], [0.49, 11.72, 3.3], [0.66, 12.28, 14.28], [11.02, 5.92, 11.48], [2.84, 6.97, 2.35], [9.59, 0.81, 5.14], [4.25, 0.01, 2.99], [13.49, 9.87, 12.35], [0.12, 8.88, 0.8], [0.04, 10.38, 9.13], [4.68, 6.3, 11.39]], "Sb": [[3.08, 1.34, 9.97], [8.31, 11.36, 6.83], [0.75, 1.51, 13.81], [5.54, 12.62, 11.09], [6.38, 13.33, 0.23], [8.94, 7.47, 5.07], [6.55, 7.05, 2.09], [7.88, 5.95, 12.68], [12.44, 6.38, 8.4], [1.67, 12.2, 6.41], [0.21, 4.05, 7.36], [12.2, 0.71, 8.13], [7.16, 7.41, 8.66], [12.96, 0.83, 3.48]], "Se": [[14.05, 12.42, 5.27], [8.63, 2.0, 0.38], [10.44, 3.85, 12.54], [1.49, 9.76, 7.41], [2.25, 1.12, 3.68], [11.07, 2.41, 4.24], [13.19, 11.99, 13.33], [8.25, 8.7, 1.02], [4.42, 8.31, 1.23], [13.5, 2.29, 10.37], [5.87, 14.58, 12.69], [11.57, 9.7, 10.89], [0.52, 13.44, 1.67], [1.97, 13.64, 12.93], [10.08, 7.36, 13.12], [1.84, 10.23, 14.64], [6.23, 10.85, 13.98], [12.11, 3.39, 0.7], [6.91, 5.23, 0.3], [5.64, 1.45, 9.24], [4.92, 8.74, 8.53], [13.88, 9.81, 2.77], [7.84, 11.52, 10.71], [12.82, 6.63, 4.39], [6.31, 7.92, 12.04], [2.36, 3.93, 9.94], [5.73, 11.19, 6.93], [7.41, 5.95, 6.46], [11.16, 0.28, 12.87], [13.27, 6.13, 10.87], [8.38, 14.28, 3.47], [2.68, 11.39, 4.13], [10.06, 1.46, 9.37], [1.84, 7.79, 4.35], [6.42, 3.67, 9.47], [11.54, 7.78, 6.02], [5.68, 4.09, 11.67], [13.93, 2.74, 2.03], [3.29, 6.81, 5.89], [2.93, 6.33, 12.95], [4.12, 12.89, 1.46], [0.9, 6.66, 1.03], [8.41, 10.4, 2.69], [4.28, 13.27, 9.09], [3.18, 2.35, 13.26], [0.22, 6.64, 7.59], [12.3, 4.07, 7.23], [0.79, 9.46, 11.16], [4.34, 10.95, 12.58], [5.13, 14.42, 5.19], [5.45, 1.53, 1.55], [3.76, 4.8, 2.69], [9.62, 5.6, 3.37], [7.93, 2.19, 6.15], [12.35, 13.2, 9.52], [11.34, 7.06, 2.63], [14.66, 4.05, 13.27], [6.21, 10.86, 3.32], [12.5, 9.54, 8.74], [9.05, 9.13, 7.97], [4.37, 3.37, 6.33], [8.64, 12.85, 8.95], [0.7, 4.0, 4.77], [5.78, 9.52, 5.22], [11.68, 14.27, 1.62], [13.09, 8.24, 14.0], [10.56, 13.89, 6.48], [9.92, 5.99, 9.37], [4.0, 6.6, 9.12], [7.51, 3.34, 4.14], [14.67, 12.77, 9.23], [0.1, 0.5, 11.51], [1.92, 0.79, 7.57]]}}, "density": {"method": "The volume that VASP's r²SCAN+rVV10 gave after the learned potential's quench.", "known_error": "It was about 4% under the measured density in 32 chalcogenide glasses and films.", "g_per_cm3": 4.51}, "thermal_conductivity": {"method": "Calculated by the harmonic theory of Allen and Feldman, in r²SCAN+rVV10 without spin, by our plane-wave PAW DFT code. That relaxed the cell's atoms again at its volume, to 0.003 eV/Å, and found its force constants by perturbation theory, at 300 eV and Γ. They were interpolated to 4×4×4 wavevectors. The long-ranged forces of the Born charges are left out in this cell, where the filled and empty levels at that k-point, which may be a defect's, lie within 0.5 eV, and the levels there are smeared by 0.05 eV. A mode's diffusivity sums its couplings to the others by the heat flux, and we gave that sum's delta function a Gaussian's standard deviation of 0.36 meV, which is four spacings of the lower half of the modes. The modes have Bose–Einstein statistics, and the structure is frozen at every temperature. Anharmonicity, the long free paths of sound waves, any electrons' heat and a film's interfaces are left out.", "known_error": "It usually reads low, and it failed its check on changes. For about 35 chalcogenide glasses and films at room temperature, it gave a median of about 0.75 of the measured value, and 0.6 to 1.15 for eight in ten. Most bulk selenides read about 0.7, as did Ge₂Sb₂Te₅, the best-measured film, while one laboratory's films and two Te-rich glasses mostly read high. It followed the changes among bulk Ge–Ga–Se glasses, but among like tellurides it did worse than assuming none. Other temperatures are unchecked, and many such glasses soften or crystallise below 600 K.", "cautions": ["Some of these results are doubtful; see the notes after them."], "at_300_k_w_per_m_k": 0.134, "along_x_y_and_z_at_300_k_w_per_m_k": [0.119, 0.123, 0.161], "by_temperature_w_per_m_k": {"100 K": 0.124, "150 K": 0.13, "200 K": 0.132, "250 K": 0.134, "300 K": 0.134, "400 K": 0.135, "500 K": 0.136, "600 K": 0.136}, "notes_on_the_results": {"cautions": ["In this cell, some interpolated modes away from Γ are imaginary, and are left out."]}}, "run_times": ["r²SCAN+rVV10 relaxation, perturbation theory and Allen–Feldman sums in our DFT code (103 atoms): 2,886 s on 16 vCPUs (AMD EPYC)."]}